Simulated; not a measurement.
{"formula": "CuMn2O6", "space_group": "P-31m", "property": "effective masses", "method": {"name": "r²SCAN+U+rVV10 without spin–orbit coupling or phonons, as the bare bands' conductivity masses, averaged over each edge's carriers at 300 K", "program": "The DFT code and BoltzTraP2 26.3.1"}, "notes": ["A carrier's mass is the harmonic mean over directions.", "The distance to the next band is the least at one k-point, among the states within 0.1 eV of the edge.", "The masses are averaged over magnetic domains.", "The moments are held in their order, which a real crystal may have lost at 300 K. Another order, even of nearly the same energy, can halve or double a heavy mass.", "These masses can depend strongly on the U, and with the same U two codes differed by a quarter in one of our tests. Real carriers in such a crystal may hop as small polarons, which are left out.", "The remaining notes are on the crystal's structure and ground state.", "r²SCAN binds monovalent Cu in oxides too weakly against divalent Cu and the metal, by about 0.1 eV for each Cu atom in our test against measurement. So it makes Cu₂O unstable against CuO and Cu, though the real one is stable.", "r²SCAN+U+rVV10 can choose the wrong magnetic order, or give one to a crystal that really has none."], "caution": "Some of these results are doubtful; see the notes after them.", "values": {"electron_mass_mₑ": 2.9, "electron_masses_by_direction_mₑ": {"in the ab plane": 3.1, "along c": 2.4}, "electron_density_of_states_mass_mₑ": 4.5, "effective_density_of_conduction_states_at_300_K_per_cm3": 2.4e+20, "distance_to_the_next_conduction_band_of_its_spin_eV": 0.22, "hole_mass_mₑ": 3.2, "hole_masses_by_direction_mₑ": {"in the ab plane": 2.8, "along c": 4.4}, "hole_density_of_states_mass_mₑ": 3.2, "effective_density_of_valence_states_at_300_K_per_cm3": 1.5e+20, "distance_to_the_next_valence_band_of_its_spin_eV": 0.44}, "structure": {"cell": {"a": 4.952, "c": 4.376}, "sites": [["Cu", "1a", 0, 0, 0], ["Mn", "2c", "1/3", "2/3", 0], ["O", "6k", 0.3371, 0, 0.2177]], "relaxed_in": "r²SCAN+U+rVV10 (U = 1.7 eV on Mn)", "starting_structure": "a calculated one from the Alexandria database"}, "ground_state": {"method": "r²SCAN+U+rVV10", "program": "dft", "energy_above_hull_meV_per_atom": 179, "magnetic_order": "antiferromagnetic", "kind_of_order_is_decided_in_this_method": false}, "notes_on_the_results": {"notes": ["The gap of these bands, 0.28 eV, is well under HSE06's, 1.22, but HSE06 can overstate the gaps of such compounds, so either may be the nearer.", "The real crystal may be a metal, without these band edges.", "The magnetic cell is twice as large as the crystal's primitive cell. That folds the bands, so the next band can be the same one, brought from another wavevector.", "The remaining notes are on the crystal's structure and ground state.", "The magnetic order is undecided, since the states that were compared may fill their orbitals differently.", "In its magnetic order, a distortion strains the crystal by up to 1.0% and shifts atoms by up to 0.05 Å, which is averaged out in the structure that is given.", "The crystal has moments on Cu, which has no U, and in our tests on such compounds so narrow a gap in r²SCAN+U+rVV10 was typically a seventh of HSE06's."], "on_the_method": {"known_error": "We have no test on magnets or on bands as narrow as its holes', whose masses depend strongly on the functional and the U, and whose real carriers often hop as small polarons."}}, "run_times": {"this_property": ["r²SCAN+U+rVV10 single point with band energies, 6 runs (18 atoms, 224 k-points, spin-polarised): from 12 s (bands at 90 k-points) to 49 s (bands at 320 k-points) on 16 vCPUs (AMD EPYC), summing to 2.6 min.", "BoltzTraP2, band interpolation and Boltzmann transport (18 atoms, 10 bands, 584 irreducible k-points): 11 s on 4 vCPUs (Intel Xeon).", "Together these used 43 vCPU-minutes."]}}